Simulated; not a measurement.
{"formula": "Y2IrGa", "space_group": "P2_1/m", "property": "electric field gradients and quadrupole couplings", "method": {"name": "r²SCAN", "program": "dft", "known_error": "These runs use's own PAW data, which differ from the ground state's."}, "notes": ["The gradients are for atoms at rest. Vzz is the tensor's principal value of largest size. A coupling is the size of eQVzz/h, for the isotope's tabulated quadrupole moment Q (Stone, IAEA, INDC(NDS)-0833, 2021). A site's number counts its element's sites in the structure's order.", "Spin–orbit coupling is left out, which can move the gradients at and beside Ir. In our tests it moved some heavy elements' by next to nothing, and Bi's in Bi₂Se₃ by over half."], "caution": "Some of these results are doubtful; see the notes after them.", "values": {"sites": {"Y1": {"Vzz_1e21_V_per_m2": -2.45, "asymmetry": 0.35}, "Y2": {"Vzz_1e21_V_per_m2": -2.88, "asymmetry": 0.35}, "Ir": {"Vzz_1e21_V_per_m2": 28.3, "asymmetry": 0.11, "Vzz_axis": "at 84° to its shortest bond (to Ga)", "isotope": "191Ir", "quadrupole_coupling_size_MHz": 558, "highest_NQR_line_MHz": 279}, "Ga": {"Vzz_1e21_V_per_m2": 8.06, "asymmetry": 0.11, "isotope": "69Ga", "quadrupole_coupling_size_MHz": 33.3, "highest_NQR_line_MHz": 16.7}}}, "structure": {"cell": {"a": 5.825, "b": 4.282, "c": 7.729, "beta": 110.79}, "sites": [["Y", "2e", 0.1813, 0.25, 0.4136], ["Y", "2e", 0.7301, 0.25, 0.938], ["Ir", "2e", 0.149, 0.25, 0.7842], ["Ga", "2e", 0.628, 0.25, 0.2895]], "relaxed_in": "r²SCAN", "starting_structure": "a calculated one from the Alexandria database"}, "ground_state": {"method": "r²SCAN", "program": "dft", "energy_above_hull_meV_per_atom": 35, "magnetic_order": "none"}, "notes_on_the_results": {"notes": ["By Löwdin's projections in the DFT code, Ir's d orbitals hold 8.13 electrons, and dxy + dx²−y² − (dxz + dyz)/2 − dz² is −0.05, with z along the axis of Vzz. These counts move charge from anions to cations, so they compare only between sites with like neighbours, and to about 0.03 electron. A positive imbalance makes Vzz more positive, but uneven p orbitals, which aren't counted, often outweigh it.", "The gradient at Ir is less sure than the known error says.", "At Y1, Y2 and Ga, a coarser mesh of k-points may change the gradient by up to a quarter, or by 0.04 × 10²¹ V/m² where it is small."]}, "run_times": {"this_property": ["r²SCAN single point with electric field gradients (8 atoms, 2,288 k-points): 34 s on 16 vCPUs (Intel Xeon).", "r²SCAN single point with electric field gradients on a coarser k-mesh as a check (8 atoms, 1,056 k-points): 2.3 min on 4 vCPUs (Intel Xeon).", "r²SCAN single point (8 atoms, 490 k-points): 16 s on 16 vCPUs (AMD EPYC).", "Together these used 23 vCPU-minutes."]}}